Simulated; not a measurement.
{"formula": "Zr2SnN", "space_group": "R-3m", "property": "optical response and colour of a metal", "method": {"name": "r²SCAN", "program": "dft", "known_error": "In our tests on 21 metals, its reflectance near 633 nm missed the measured one by 4 percentage points in the median, but by 19 to 28 in copper, TiN and AuAl₂, and in an earlier test by 38 in VN."}, "notes": ["The spectrum is that of independent particles, without local fields or spin–orbit coupling. The free electrons' damping isn't calculated, but taken as 0.1 eV. The transitions between bands are smeared by 0.1 eV, and their lifetimes, which would smooth peaks and dips, are left out.", "A reflectance is a flat surface's at normal incidence, and the colour is that of its mirror reflection in daylight. They and ε are means over polarisations. The film is free-standing and has that mean ε, and the sunlight is AM1.5G. The sphere is far smaller than the wavelength, and a value for a range is a mean over photon energy.", "The lowest plasmon is taken as the first energy at which ε₁ rises through zero with an ε₂ under 2, or under 5 if that zero is sharp. The strongest peak of energy loss can lie far higher. Over 8 eV ε₁ often grazes zero, so the plasmon can be many eV wide, and another zero could have counted. Its energy hasn't been tested against measurement."], "values": {"unscreened_plasma_energy_of_free_electrons_eV": 5.55, "least_unscreened_plasma_energy_over_polarisations_eV": 4.22, "polarisation_of_plasmon_and_onset": "across c", "lowest_plasmon_eV": 15.4, "interband_onset_eV": null, "reflectance_percent": {"450 nm": 49, "550 nm": 50, "633 nm": 52, "650 nm": 55}, "permittivity_at_633_nm": {"ε1": -2.8, "ε2": 15}, "interband_ε2": {"0.5 eV": 53, "0.75 eV": 55, "1 eV": 39, "1.25 eV": 26, "1.5 eV": 21, "2 eV": 14, "3 eV": 13, "5 eV": 6.9}, "plasmonic_quality_−ε1/ε2_at_633_nm": 0.19, "colour_CIELAB": {"L*": 76, "a*": 0, "b*": 1, "C*": 1}, "sunlight_absorbed_by_an_opaque_piece_percent": 38, "daylight_through_a_10_nm_film_percent": 28, "width_of_hyperbolic_range_eV": 0.0, "absorption_of_a_small_sphere_in_water_um2_per_um3": {"400 to 700 nm": 17, "700 to 1350 nm": 5.2}, "mean_interband_ε2_from_800_to_2500_nm": 39}, "structure": {"cell": {"a": 3.31, "c": 22.085}, "sites": [["Zr", "6c", 0, 0, 0.2226], ["Sn", "3a", 0, 0, 0], ["N", "3b", 0, 0, 0.5]], "relaxed_in": "r²SCAN", "starting_structure": "a calculated one from the Alexandria database"}, "ground_state": {"method": "r²SCAN", "program": "dft", "energy_above_hull_meV_per_atom": 116, "magnetic_order": "none"}, "notes_on_the_results": {"notes": ["The free electrons' plasma energy is 5.55 eV (6.1 across c and 4.2 along c). The plasmon is given for light polarised across c, where the crystal conducts best. That polarisation's ε₁ first rises through zero at 6.00 eV, but with an ε₂ of 5.5 that is too damped to count as a plasmon. The lowest zero that is sharp, or has little loss, is the plasmon at 15.40 eV.", "Up to 8 eV, the mean ε₂ of the transitions between bands has local peaks of 57 at 0.6 eV and 7.9 at 6.8 eV. For light polarised across c, the ε₂ of the transitions between bands is already over 1 at 0.3 eV, the lowest energy that is looked at, so no onset is given. A clear window, in which it stays under 1 just above the plasmon, is looked for only where the plasmon lies under 5 eV.", "At 633 nm, depending on the polarisation, it reflects 55% across c and 48% along c, a contrast of 7 points.", "The absorption of a small sphere of it in water has no strong, clear peak between 0.5 and 5 eV, but rises to 72 μm² per μm³ by 5 eV. The sphere's plasmon needs ε₁ near −3.5 and a small ε₂.", "From 2.05 eV to 3.83 eV, ε₁ is negative for one polarisation and positive for another, and that is the widest of several such stretches. But to count as hyperbolic it has to be larger in size than ε₂ in both, and no such range is 0.05 eV wide. Within that stretch it comes nearest at 3.04 eV, where ε is −4.3 + 14i across c and 4.9 + 11i along c."]}, "run_times": {"this_property": ["r²SCAN single point with independent-particle optics (4 atoms, 1,024 k-points, 55 bands, k·p interpolation between the k-points): 49 s on 4 vCPUs (Intel Xeon)."]}}